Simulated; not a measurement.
{"formula": "Rh3Ga", "space_group": "Pmmn", "property": "optical response and colour of a metal", "method": {"name": "r²SCAN", "program": "dft", "known_error": "In our tests on 21 metals, its reflectance near 633 nm missed the measured one by 4 percentage points in the median, but by 19 to 28 in copper, TiN and AuAl₂, and in an earlier test by 38 in VN."}, "notes": ["The spectrum is that of independent particles, without local fields or spin–orbit coupling. The free electrons' damping isn't calculated, but taken as 0.1 eV. The transitions between bands are smeared by 0.1 eV, and their lifetimes, which would smooth peaks and dips, are left out.", "A reflectance is a flat surface's at normal incidence, and the colour is that of its mirror reflection in daylight. They and ε are means over polarisations. The film is free-standing and has that mean ε, and the sunlight is AM1.5G. The sphere is far smaller than the wavelength, and a value for a range is a mean over photon energy.", "The lowest plasmon is taken as the first energy at which ε₁ rises through zero with an ε₂ under 2, or under 5 if that zero is sharp. The strongest peak of energy loss can lie far higher. Over 8 eV ε₁ often grazes zero, so the plasmon can be many eV wide, and another zero could have counted. Its energy hasn't been tested against measurement."], "structure": {"origin_choice": 2, "cell": {"a": 4.398, "b": 5.461, "c": 4.591}, "sites": [["Rh", "2a", 0.25, 0.25, 0.167], ["Rh", "4e", 0.25, 0.5019, 0.6705], ["Ga", "2b", 0.25, 0.75, 0.1696]], "relaxed_in": "r²SCAN", "starting_structure": "a calculated one from the Alexandria database"}, "values": {"unscreened_plasma_energy_of_free_electrons_eV": 3.35, "least_unscreened_plasma_energy_over_polarisations_eV": 2.66, "polarisation_of_plasmon_and_onset": "along a", "lowest_plasmon_eV": 21.96, "interband_onset_eV": null, "reflectance_percent": {"450 nm": 61, "550 nm": 64, "633 nm": 67, "650 nm": 68}, "permittivity_at_633_nm": {"ε1": -10, "ε2": 32}, "interband_ε2": {"0.5 eV": 87, "0.75 eV": 80, "1 eV": 70, "1.25 eV": 58, "1.5 eV": 44, "2 eV": 31, "3 eV": 19, "5 eV": 6.8}, "plasmonic_quality_−ε1/ε2_at_633_nm": 0.32, "colour_CIELAB": {"L*": 84, "a*": 2, "b*": 3, "C*": 3}, "sunlight_absorbed_by_an_opaque_piece_percent": 32, "daylight_through_a_10_nm_film_percent": 15, "width_of_hyperbolic_range_eV": 0.0, "absorption_of_a_small_sphere_in_water_um2_per_um3": {"400 to 700 nm": 11, "700 to 1350 nm": 2.8}, "mean_interband_ε2_from_800_to_2500_nm": 67}, "ground_state": {"method": "r²SCAN", "program": "dft", "energy_above_hull_meV_per_atom": 54, "magnetic_order": "none"}, "notes_on_the_results": {"notes": ["The free electrons' plasma energy is 3.35 eV (3.8 along a, 3.5 along b and 2.7 along c). The plasmon is given for light polarised along a, where the crystal conducts best. That polarisation's ε₁ first rises through zero at 7.63 eV, but with an ε₂ of 3.7 that is too damped to count as a plasmon. With such a loss a zero counts only if its width is under a fifth of its energy, and this one's width is 6.51 eV. The lowest zero that is sharp, or has little loss, is the plasmon at 21.96 eV.", "For light polarised along a, the ε₂ of the transitions between bands is already over 1 at 0.3 eV, the lowest energy that is looked at, so no onset is given. A clear window, in which it stays under 1 just above the plasmon, is looked for only where the plasmon lies under 5 eV.", "The absorption of a small sphere of it in water has no strong, clear peak between 0.5 and 5 eV, but rises to 78 μm² per μm³ by 5 eV. The sphere's plasmon needs ε₁ near −3.5 and a small ε₂.", "From 0.35 eV to 1.65 eV, ε₁ is negative for one polarisation and positive for another, and that is the widest of several such stretches. But to count as hyperbolic it has to be larger in size than ε₂ in both, and no such range is 0.05 eV wide. Within that stretch it comes nearest at 0.55 eV, where ε is −44 + 100i along a, 18 + 111i along b and 28 + 62i along c.", "The remaining notes are on the crystal's structure and ground state.", "Another structure of this formula, one from the Materials Project in space group I4/mmm, lies 39 meV per atom below the crystal."]}, "run_times": {"this_property": ["r²SCAN single point with independent-particle optics (8 atoms, 560 k-points, 280-point k-mesh for the optics, 131 bands, k·p interpolation between the k-points): 76 s on 4 vCPUs (Intel Xeon)."]}}